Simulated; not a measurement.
{"formula": "K2AuSb", "space_group": "Cmcm", "property": "large polarons", "method": {"name": "r²SCAN+rVV10, by Fröhlich's model and Feynman's solution of it, from the band masses, the Born charges and the vibrations at Γ, with the response to a field in r²SCAN", "program": "dft", "known_error": "In our tests on six simple semiconductors and halides, the electrons' coupling lay within 20% of the value that follows from measurements in five (listed by Devreese, arXiv:cond-mat/0004497) and was half of it in CuCl (whose measured phonon we took from memory), and holes, edges of d or f bands and compounds of Pb, Bi or Po weren't tested."}, "notes": ["Spin–orbit coupling is left out. Where an edge is made of the levels of Au or Sb, other than s levels, it can change that carrier's mass severalfold, and the other values change with the mass.", "Masses are in electron masses, at the polar phonons' energy from each band edge, and α is the Fröhlich coupling. The model leaves out short-range forces, which can trap a carrier whatever its α.", "Here k is in the reciprocal vectors of the cell that is given.", "The remaining notes are on the crystal's structure and ground state.", "Without spin–orbit coupling, a narrow gap in r²SCAN+rVV10 of a compound of Sb, Te, Hg or Tl can be too wide as well as too narrow."], "caution": "Some of these results are doubtful; see the notes after them.", "structure": {"cell": {"a": 10.383, "b": 7.841, "c": 6.458}, "sites": [["K", "8g", 0.1701, 0.3329, 0.25], ["Au", "4a", 0, 0, 0], ["Sb", "4c", 0, 0.7308, 0.25]], "relaxed_in": "r²SCAN+rVV10", "starting_structure": "a calculated one from the Materials Project"}, "values": {"electron_frohlich_coupling": 1.25, "electron_polaron_binding_meV": 17, "electron_polaron_mass_m_e": 0.42, "hole_frohlich_coupling": 2.17, "hole_polaron_binding_meV": 29, "hole_polaron_mass_m_e": 1.8, "mean_longitudinal_polar_phonon_meV": 13}, "ground_state": {"method": "r²SCAN+rVV10", "program": "dft", "energy_above_hull_meV_per_atom": 0, "magnetic_order": "none"}, "notes_on_the_results": {"notes": ["ε∞ is 6.99 and ε₀ is 11.7, and 1/ε∞ − 1/ε₀, as a mean over directions, is 0.0593. The longitudinal polar modes that screen most lie between 7 and 23 meV. One mean stands for them only roughly.", "Electrons, at Γ: the conductivity mass is 0.33, and α uses ⟨√m⟩² = 0.38. Summed over the polar modes, α is 1.25, and with a mean phonon of 13 meV the length √(ħ/2mω) is 27.7 Å. The polaron is bound by 16.7 meV, and its mass is 0.42. By direction and band, the masses run from about 0.17 to 0.71 or more, so one mass stands for them only roughly.", "Holes, at the zone-boundary point k = (1, 0, 0): the conductivity mass is 1.2, and α uses ⟨√m⟩² = 1.2. Summed over the polar modes, α is 2.17, and with a mean phonon of 13 meV the length √(ħ/2mω) is 15.4 Å. The polaron is bound by 29.4 meV, and its mass is 1.8. Another valley at Γ, 0.09 eV further from the gap, is left out.", "With so narrow a calculated gap, ε∞ and a light band's mass can be far off, and the polarons' values with them."]}, "run_times": {"this_property": ["r²SCAN+rVV10 finite-difference Γ-point phonons with their ground state (8 atoms, 105 k-points): 61 s on 16 vCPUs (AMD EPYC).", "r²SCAN DFPT permittivity and Born charges with their ground state (8 atoms, 105 k-points, further k-points of its own for the field's response): 35 s on 16 vCPUs (Intel Xeon).", "r²SCAN+rVV10 single point with band energies, 5 runs (8 atoms, 36 k-points): from 7 s (bands at 4 k-points) to 17 s (bands at 56 k-points) on 4 vCPUs (AMD EPYC), summing to 58 s.", "Together these used 29 vCPU-minutes."]}}